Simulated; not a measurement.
{"formula": "CaPt5Sn2", "space_group": "Immm", "property": "electric field gradients and quadrupole couplings", "method": {"name": "r²SCAN", "program": "dft", "known_error": "These runs use's own PAW data, which differ from the ground state's."}, "notes": ["The gradients are for atoms at rest. Vzz is the tensor's principal value of largest size. A coupling is the size of eQVzz/h, for the isotope's tabulated quadrupole moment Q (Stone, IAEA, INDC(NDS)-0833, 2021). A site's number counts its element's sites in the structure's order.", "Spin–orbit coupling is left out, which can move the gradients at and beside Pt and Sn. In our tests it moved some heavy elements' by next to nothing, and Bi's in Bi₂Se₃ by over half."], "caution": "Some of these results are doubtful; see the notes after them.", "structure": {"cell": {"a": 3.919, "b": 7.394, "c": 10.657}, "sites": [["Ca", "2a", 0, 0, 0], ["Pt", "2d", 0.5, 0, 0.5], ["Pt", "8l", 0, 0.1964, 0.3688], ["Sn", "4j", 0.5, 0, 0.2493]], "relaxed_in": "r²SCAN", "starting_structure": "a guess, made by putting other elements into a known structure and scaling its cell"}, "values": {"sites": {"Ca": {"Vzz_1e21_V_per_m2": 2.13, "asymmetry": 0.26, "isotope": "43Ca", "quadrupole_coupling_size_MHz": 2.11, "highest_NQR_line_MHz": 0.448}, "Pt1": {"Vzz_1e21_V_per_m2": 2.82, "asymmetry": 0.52, "Vzz_axis": "along c (towards a neighbouring Sn)"}, "Pt2": {"Vzz_1e21_V_per_m2": -6.21, "asymmetry": 0.5, "Vzz_axis": "at 19° to its shortest bond (to Sn)"}, "Sn": {"Vzz_1e21_V_per_m2": 14.1, "asymmetry": 0.58}}}, "ground_state": {"method": "r²SCAN", "program": "dft", "energy_above_hull_meV_per_atom": 161, "magnetic_order": "none"}, "notes_on_the_results": {"notes": ["By Löwdin's projections in the DFT code, Pt1's d orbitals hold 9.03 electrons, and dxy + dx²−y² − (dxz + dyz)/2 − dz² is +0.06, with z along the axis of Vzz; Pt2's d orbitals hold 9.10 electrons, and dxy + dx²−y² − (dxz + dyz)/2 − dz² is +0.10, with z along the axis of Vzz. These counts move charge from anions to cations, so they compare only between sites with like neighbours, and to about 0.03 electron. A positive imbalance makes Vzz more positive, but uneven p orbitals, which aren't counted, often outweigh it.", "The gradient at Pt1 and Pt2 is what is left of large parts that cancel.", "At Ca and Sn, a coarser mesh of k-points may change the gradient by up to a quarter, or by 0.04 × 10²¹ V/m² where it is small.", "We haven't compared a gradient at Pt1 and Pt2 with measurement, so the known error doesn't cover it."]}, "run_times": {"this_property": ["r²SCAN single point with electric field gradients (8 atoms, 3,072 k-points): 4.7 min on 4 vCPUs (Intel Xeon).", "r²SCAN single point with electric field gradients on a coarser k-mesh as a check (8 atoms, 1,296 k-points): 2.1 min on 4 vCPUs (Intel Xeon).", "r²SCAN single point (8 atoms, 640 k-points): 33 s on 4 vCPUs (AMD EPYC).", "Together these used 29 vCPU-minutes."]}}